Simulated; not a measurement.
{"formula": "Ca2GeO4", "space_group": "Fddd", "property": "Seebeck coefficient against doping and temperature", "of": {"carriers": "electrons"}, "method": {"name": "Boltzmann equation at a constant relaxation time, on HSE06's bands with spin–orbit coupling, as our own script fitted them to its levels and r²SCAN's", "program": "The DFT code and BoltzTraP2 26.3.1", "known_error": "In our only tests with gaps over 1 eV in r²SCAN, on three oxides and TiCoSb, whose gaps reach 2.2 eV, it fell short of all 14 measured coefficients, typically by a third."}, "notes": ["BoltzTraP2 interpolated the bands from 164 k-points that symmetry leaves distinct, and misses further points near the edges by about 1 meV.", "Each mass is that of one parabolic band with as many electrons and the same conductivity or Seebeck coefficient.", "The values without an axis are for grains of all orientations side by side.", "While one sign of carrier conducts, the coefficient depends on how the relaxation time changes with energy, and not on its length. The second set of values has scattering in proportion to the density of states, which in doped crystals missed measurements by more, nearly always falling short, and sometimes had the wrong sign.", "The highest power factor is sought among the dopings of 10¹⁷ to 10²¹ per cm³ that give the coefficient the carriers' own sign, and leave the Fermi level within 0.5 eV of the gap.", "Doping only moves the Fermi level in the static crystal's bands, which is crude at 10²¹ per cm³. Phonon drag and polarons are left out, and whether the crystal can be so doped or so heated isn't calculated.", "The remaining notes are on the crystal's structure and ground state.", "The gap in r²SCAN is typically 20 to 30% too narrow, by our tests."], "caution": "Some of these results are doubtful; see the notes after them.", "structure": {"origin_choice": 2, "cell": {"a": 6.308, "b": 10.105, "c": 12.242}, "sites": [["Ca", "16f", 0.125, 0.4371, 0.125], ["Ge", "8a", 0.125, 0.125, 0.125], ["O", "32h", 0.0371, 0.2629, 0.447]], "relaxed_in": "r²SCAN", "starting_structure": "a calculated one from the Alexandria database"}, "values": {"net_doping_per_cm3": [1e+18, 1e+19, 1e+20, 1e+21], "seebeck_coefficient_microvolt_per_K": {"300 K": [-384, -195, -60, null], "600 K": [-474, -279, -111, null], "900 K": [-528, -331, -151, null]}, "seebeck_coefficient_with_scattering_by_density_of_states_microvolt_per_K": {"300 K": [-334, -153, -38, null], "600 K": [-425, -232, -76, null], "900 K": [-477, -282, -109, null]}, "seebeck_coefficient_by_axis_microvolt_per_K": {"a": {"300 K": [-384, -195, -59, null], "600 K": [-474, -279, -110, null], "900 K": [-528, -331, -150, null]}, "b": {"300 K": [-384, -195, -60, null], "600 K": [-474, -279, -111, null], "900 K": [-528, -331, -151, null]}, "c": {"300 K": [-384, -195, -60, null], "600 K": [-474, -280, -111, null], "900 K": [-528, -332, -151, null]}}, "conductivity_over_relaxation_time_1e18_per_ohm_m_s": {"300 K": [0.065, 0.65, 6.1, null], "600 K": [0.063, 0.63, 6.0, null], "900 K": [0.061, 0.61, 5.9, null]}, "conductivity_over_relaxation_time_by_axis_1e18_per_ohm_m_s": {"a": {"300 K": [0.066, 0.65, 6.2, null], "600 K": [0.064, 0.63, 6.1, null], "900 K": [0.062, 0.62, 6.0, null]}, "b": {"300 K": [0.07, 0.7, 6.6, null], "600 K": [0.068, 0.68, 6.5, null], "900 K": [0.066, 0.66, 6.4, null]}, "c": {"300 K": [0.059, 0.59, 5.6, null], "600 K": [0.058, 0.58, 5.5, null], "900 K": [0.056, 0.56, 5.4, null]}}, "fermi_level_above_the_conduction_band_bottom_eV": {"300 K": [-0.05, 0.02, 0.17, null], "600 K": [-0.15, -0.03, 0.16, null], "900 K": [-0.28, -0.1, 0.14, null]}, "conductivity_mass_in_electron_masses": {"300 K": [0.43, 0.44, 0.46, null], "600 K": [0.45, 0.45, 0.47, null], "900 K": [0.46, 0.46, 0.48, null]}, "seebeck_mass_in_electron_masses": {"300 K": [0.43, 0.43, 0.44, null], "600 K": [0.43, 0.43, 0.44, null], "900 K": [0.44, 0.44, 0.44, null]}, "highest_power_factor_over_relaxation_time_1e10_W_per_m_K2_s": {"300 K": 2.7, "600 K": 7.5, "900 K": 14}, "doping_at_that_power_factor_per_cm3": {"300 K": 3e+19, "600 K": 7e+19, "900 K": 1e+20}, "seebeck_coefficient_at_that_power_factor_microvolt_per_K": {"300 K": -130, "600 K": -132, "900 K": -136}, "gap_of_these_bands_eV": 5.4}, "ground_state": {"method": "r²SCAN", "program": "dft", "energy_above_hull_meV_per_atom": 26, "magnetic_order": "none"}, "notes_on_the_results": {"notes": ["The bands are r²SCAN's, corrected by a fit to HSE06's own levels at 38 k-points. Near the edges the fit misses a point that is left out of it by about 2 meV, on average.", "The bands have a gap of 5.40 eV, against a gap of 4.32 eV in r²SCAN with spin–orbit coupling.", "Within 0.3 eV of their bottom, the conduction bands have minima at Γ (one valley).", "A null Seebeck coefficient at one doping is where the Fermi level would lie over 0.5 eV beyond the gap, which wasn't calculated.", "The remaining notes are on the crystal's structure and ground state.", "The crystal lies 26 meV per atom above another structure of this formula, a measured one (COD 2104154) in space group Pnma."]}, "run_times": {"this_property": ["r²SCAN+SOC single point with band energies, 4 runs (14 atoms, 48 k-points): from 9 s (bands at 8 k-points) to 50 s (bands at 123 k-points) on 16 vCPUs (AMD EPYC), summing to 93 s.", "Gaussian-process model of a hybrid's correction to the bands, 3 runs: 1 to 2 s each on 4 vCPUs (AMD EPYC), summing to 5 s.", "HSE06+SOC single point with band energies, 2 runs (14 atoms, 3×3×3 k-mesh, light settings): 84 s (bands at 12 k-points) and 89 s (bands at 18 k-points) on 16 vCPUs (AMD EPYC).", "BoltzTraP2, band interpolation and Boltzmann transport (14 atoms, 12 bands, 164 irreducible k-points): 6 s on 4 vCPUs (AMD EPYC).", "BoltzTraP2, band interpolation and search for valleys (14 atoms, 12 bands, 164 irreducible k-points): 3 s on 4 vCPUs (AMD EPYC).", "Together these used 72 vCPU-minutes."]}}